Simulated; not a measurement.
{"formula": "In3Se", "space_group": "Imma", "property": "electric field gradients and quadrupole couplings", "method": {"name": "r²SCAN+rVV10", "program": "dft", "known_error": "In our tests on 74 crystals, 83 quadrupole couplings of various elements lay typically 10% from the measured ones, and within 25% four times in five, though small ones can be far off."}, "notes": ["The gradients are for atoms at rest. Vzz is the tensor's principal value of largest size. A coupling is the size of eQVzz/h, for the isotope's tabulated quadrupole moment Q (Stone, IAEA, INDC(NDS)-0833, 2021). A site's number counts its element's sites in the structure's order.", "Spin–orbit coupling is left out, which can move the gradients at and beside In. In our tests it moved some heavy elements' by next to nothing, and Bi's in Bi₂Se₃ by over half."], "caution": "Some of these results are doubtful; see the notes after them.", "values": {"sites": {"In1": {"Vzz_1e21_V_per_m2": -8.59, "asymmetry": 0.08, "Vzz_axis": "along b", "isotope": "115In", "quadrupole_coupling_size_MHz": 160, "highest_NQR_line_MHz": 26.7}, "In2": {"Vzz_1e21_V_per_m2": -9.29, "asymmetry": 0.39, "Vzz_axis": "at 87° to its shortest bond (to Se)", "isotope": "115In", "quadrupole_coupling_size_MHz": 173, "highest_NQR_line_MHz": 28.5}, "Se": {"Vzz_1e21_V_per_m2": -9.07, "asymmetry": 0.53}}}, "structure": {"cell": {"a": 7.835, "b": 8.757, "c": 6.163}, "sites": [["In", "4e", 0, 0.25, 0.1534], ["In", "8g", 0.25, 0.5119, 0.25], ["Se", "4e", 0, 0.25, 0.6933]], "relaxed_in": "r²SCAN+rVV10", "starting_structure": "a calculated one from the Alexandria database"}, "ground_state": {"method": "r²SCAN+rVV10", "program": "dft", "energy_above_hull_meV_per_atom": 72, "magnetic_order": "none"}, "notes_on_the_results": {"notes": ["By Löwdin's projections, In1's p orbital along the axis of Vzz holds 0.62 electrons, and the two across it 0.47 each on average; In2's p orbital along the axis of Vzz holds 0.66 electrons, and the two across it 0.52 each on average. These counts move charge from anions to cations, so they compare only between sites with like neighbours, and to about 0.03 electron. In our tests an imbalance of under 0.2 electron followed the gradient poorly.", "At Se, a coarser mesh of k-points may change the gradient by up to a quarter, or by 0.04 × 10²¹ V/m² where it is small."]}, "run_times": {"this_property": ["r²SCAN+rVV10 single point with electric field gradients, 2 runs (8 atoms): 14 s (1,008 k-points) and 21 s (13×13×13 k-mesh) on 16 vCPUs (AMD EPYC).", "r²SCAN+rVV10 single point (8 atoms, 500 k-points): 12 s on 16 vCPUs (AMD EPYC).", "Together these used 13 vCPU-minutes."]}}